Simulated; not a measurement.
{"material": "A free film of polar orthorhombic (Pca2₁) ZrO2 with (110) faces, 8 layers of cations thick, at its crystal's own lattice, with 1 × (H2O taken up) on each face of the cell", "series": ["A free film of polar orthorhombic (Pca2₁) ZrO2 with (110) faces, 8 layers of cations thick, at its crystal's own lattice, with both faces ended alike. What changes is the ending.", "A free film of a compound in the phase polar orthorhombic (Pca2₁) with (110) faces, 8 layers of cations thick, at its crystal's own lattice, with 1 × (H2O taken up) on each face of the cell. What changes is the compound.", "A free film of ZrO2 with faces that come from the fluorite cube's {110}, 8 layers of cations thick, at its crystal's own lattice, with 1 × (H2O taken up) on each face of the cell. What changes is the phase and its face.", "A free film of polar orthorhombic (Pca2₁) ZrO2 with (110) faces, 8 layers of cations thick, at its crystal's own lattice, with n × (H2O taken up) on each face of the cell. What changes is the number n."], "method": "Plane-wave PAW DFT in VASP 6.6.1, with static nuclei and a 600 eV cutoff, on a neutral periodic film of Zr16O34H4 with 14 Å of vacuum and a dipole correction. It was cut from the crystal's r²SCAN+rVV10 structure (indexed on a cell of 5.273, 5.062 and 5.085 Å at 90.0°, 90.0° and 90.0°), with a face of 5.085 × 7.310 Å at 90.0°. Energies are on a 2×1 k-mesh that is shifted off Γ. Levels are on a 2×2 one with Γ, which can miss a band's edge, and so are HSE06's energies, as differences from r²SCAN+rVV10's. One-shot HSE06 is HSE06's energy and levels on r²SCAN+rVV10's orbitals, without self-consistency. There is no vibrational energy, substrate or electrode. The learned potential PET-MAD, with an electrostatic term of ours, relaxed 453 arrangements of a face on 1 cut of the crystal, with the inside held, and then 48 whole films. With its steps, r²SCAN+rVV10 relaxed 2 structures, and this is the lowest that keeps the phase. The others ended +0.13 eV from it. No larger cell was searched, and no other phase unless the film fell into it. Every atom was free, with no symmetry. The other functionals' values are single points on that structure and on its crystal's. By our own marks, a film keeps its phase if at most a twentieth of its middle layers' bonds break, as few are new, and as vectors they lie within 0.35 Å of the crystal's on average. A bond that moves by over 1.2 Å counts as broken.", "known_errors": ["r²SCAN+rVV10's adsorption energies of water, with no vibrations, against 10 heats measured on oxides' powders: 39% off on average (our mark is 25%), and 10 are too large in size; the changes between them are 59% off (mark 50%), and 26 of 33 go the right way. This missed our marks.", "r²SCAN+rVV10's adsorption energies of water and ammonia, with no vibrations, against 6 from thermal desorption off single faces of TiO2 and MgO: 24% off on average (our mark is 25%), and 5 are too large in size; the changes between them are 40% off (mark 50%), and 6 of 6 go the right way. This met our marks.", "r²SCAN+rVV10's surface energies with water, against 7 measured on powders: 62% off on average (our mark is 25%), and 0 are too large in size; the changes between them are 92% off (mark 50%), and 13 of 17 go the right way. This missed our marks.", "The crystals' ionisation energies in HSE06, one-shot or self-consistent, against 9 from photoemission on oxides and GaN: 7% off on average (our mark is 10%), and 3 are too large in size; the changes between them are 71% off (mark 50%), and 24 of 27 go the right way. This missed our marks.", "A search with twice the effort, from another seed, found a lower form, by over 0.02 J/m², in 3 of 34 films with an ending or moved ions that keep their phase. The largest gain was 0.09 J/m², or 8% of their mean surface energy.", "The records give the forms so found, but a film with no such start may have missed as much.", "With hydrogen on the faces, the levels depend on which of several nearly tied arrangements is lowest. In 33 of our first 94 watered films with several forms, those within 0.1 eV of each other differed by over 0.5 eV in the vacuum's step, and by up to 1.9 eV, or 30% of an ionisation energy.", "In PBEsol, Quantum ESPRESSO's energies for each area differ from VASP's by 1.1% on average, in 82 of our bare films.", "On average over the 319 of our bare ZrO2 films that had both, one-shot HSE06 differs from self-consistent HSE06 by 0.2% in the energy for each area, +0.05 eV (+0.6%) in the ionisation energy and +0.12 eV (+2.4%) in the gap."], "thickness_at_the_crystal's_density_nm": 1.46, "r²SCAN+rVV10_phase": "Of the 78 bonds that its middle has as cut, it has broken 0, and it has made 0 new. As vectors they lie 0.07 Å from the crystal's. The coordination there is 6.7. So it keeps its phase.", "energies": {"about": "The film's energy over that of its crystal and the gases, for the area of its two faces, so it's their mean. The cell takes up 2 H2O, as free molecules at 0 K.", "surface_energy_J_per_m2": {"r²SCAN+rVV10": 0.939, "r²SCAN": 0.756, "PBEsol": 0.698, "LDA": 0.766, "one-shot HSE06": 0.676, "spread_as_percent_of_the_main_value": 28}, "the_compound's_usual_phase": "monoclinic (P2₁/c)", "the_film's_energy_over_that_phase's_crystal_and_the_gases_meV_per_cation": {"r²SCAN+rVV10": 307.1, "r²SCAN": 269.1, "PBEsol": 254.6, "LDA": 262.2, "one-shot HSE06": 258.4}, "its_own_crystal's_part_of_that_meV_per_cation": {"r²SCAN+rVV10": 34.8, "r²SCAN": 50.0, "PBEsol": 52.3, "LDA": 40.1, "one-shot HSE06": 62.4}, "coverage": "2.69 × (H2O taken up) per nm²", "energy_of_the_change_from_the_bare_film_eV": {"for": "each (H2O taken up)", "r²SCAN+rVV10": -2.194, "r²SCAN": -2.084, "PBEsol": -1.923, "LDA": -2.219, "one-shot HSE06": -1.985, "methods_agree_on_the_sign": "yes"}}, "r²SCAN+rVV10_stress": {"about": "The film's stress beyond its crystal's, as the mean of its two faces. It's positive where a face would shrink, and x is along the cell's first axis.", "surface_stress_N_per_m": {"xx": -1.51, "yy": 0.94, "xy": -0.01}}, "r²SCAN+rVV10_polarisation": {"cations'_mean_shift_against_the_anions_along_x_y_and_the_normal_A": {"in_the_crystal": [-0.289, 0.0, 0.0], "in_the_film's_middle": [-0.271, 0.0, 0.0]}, "about_that_shift": "The film's is the crystal's, plus the mean change in each middle cation's offset from the centre of the 8 anions that are its nearest in the unstrained crystal.", "that_shift_in_the_middle_along_the_crystal's_as_percent_of_it": 94}, "levels_eV": {"the_top's_vacuum_over_the_bottom's": {"r²SCAN+rVV10": 0.01, "r²SCAN": 0.01, "PBEsol": 0.01, "LDA": 0.01}, "about_the_edges": "Against the vacuum beside each face. The film's own edges are its last filled and first empty levels, wherever in the film they lie. The crystal's edges are those of the bulk, placed by the mean potential at the middle layers' cations, so they leave out surface states and confinement.", "the_film's_own_edges": {"r²SCAN+rVV10": {"top": {"ionisation_energy": 6.3, "electron_affinity": 1.94}, "bottom": {"ionisation_energy": 6.3, "electron_affinity": 1.94}, "gap": 4.36}, "one-shot HSE06": {"top": {"ionisation_energy": 7.05, "electron_affinity": 1.47}, "bottom": {"ionisation_energy": 7.05, "electron_affinity": 1.47}, "gap": 5.59}}, "the_crystal's_edges": {"r²SCAN+rVV10": {"top": {"ionisation_energy": 6.37, "electron_affinity": 1.99}, "bottom": {"ionisation_energy": 6.37, "electron_affinity": 1.99}, "gap": 4.38}, "one-shot HSE06": {"top": {"ionisation_energy": 7.12, "electron_affinity": 1.51}, "bottom": {"ionisation_energy": 7.11, "electron_affinity": 1.51}, "gap": 5.61}}, "change_in_the_crystal's_ionisation_energy_from_the_bare_film_as_the_faces'_mean": {"r²SCAN+rVV10": 0.26, "one-shot HSE06": 0.27, "methods_agree_on_the_sign": "yes"}}, "r²SCAN+rVV10_structure": {"about": "Coordinations are Hoppe's effective ones, with their weighted bond lengths. An anion's charge is Bader's, with its hydrogens'. A face's anions are those down to 1.2 Å under its outer layer of cations.", "space_group_within_0.05_A": "P2_1", "its_cut_leaves_two_like_faces": true, "the_crystal": {"coordination": 6.8, "bond_A": 2.148, "bader_charge_e": 2.68, "anions": ["4 O on 3 cations at 2.12 Å, -1.33 e", "4 O on 4 cations at 2.19 Å, -1.35 e"]}, "layers_of_cations_from_the_top": {"coordination": [5.9, 6.5, 6.7, 6.7, 6.7, 6.7, 6.5, 5.9], "bond_A": [2.104, 2.14, 2.143, 2.146, 2.146, 2.142, 2.14, 2.104], "bader_charge_e": [2.66, 2.68, 2.68, 2.68, 2.68, 2.68, 2.68, 2.66]}, "spacings_between_them_A": [1.479, 2.121, 1.571, 2.073, 1.572, 2.119, 1.476], "their_changes_from_the_crystal's_percent": [-7.6, 3.4, -1.8, 1.1, -1.8, 3.3, -7.8], "each_face's_anions_and_any_foreign_ones_inside": {"top": ["4 O on 3 cations at 2.11 Å, -1.31 e", "1 OH on 1 cation at 2.01 Å, -0.69 e", "1 OH on 2 cations at 2.22 Å, -0.71 e"], "bottom": ["4 O on 3 cations at 2.11 Å, -1.31 e", "1 OH on 1 cation at 2.01 Å, -0.69 e", "1 OH on 2 cations at 2.21 Å, -0.71 e"]}, "cell_A": [[5.085, 0.0, 0.0], [0.0, 7.31, 0.0], [0.0, 0.0, 31.8]], "fractional_positions": {"H": "0.9296 0.7798 0.7804; 0.0714 0.0427 0.7305; 0.5720 0.2016 0.2695; 0.4292 0.4646 0.2195", "O": "0.8539 0.8375 0.7563; 0.0858 0.1392 0.7096; 0.5037 0.5135 0.7067; 0.9845 0.5078 0.6980; 0.5834 0.0132 0.6867; 0.0891 0.8073 0.6657; 0.4931 0.3023 0.6389; 0.9923 0.2701 0.6381; 0.5803 0.6975 0.6376; 0.4956 0.0077 0.5930; 0.0934 0.6021 0.5923; 0.9964 0.9831 0.5877; 0.6016 0.4863 0.5647; 0.1040 0.2799 0.5498; 0.4944 0.7811 0.5267; 0.6045 0.1581 0.5231; 0.9945 0.7599 0.5219; 0.4947 0.4843 0.4780; 0.1046 0.0860 0.4768; 0.9945 0.4631 0.4731; 0.6045 0.9644 0.4500; 0.1016 0.7579 0.4351; 0.4967 0.2611 0.4122; 0.5934 0.6422 0.4076; 0.9959 0.2366 0.4069; 0.0800 0.5466 0.3624; 0.4926 0.9740 0.3619; 0.9931 0.9420 0.3611; 0.5893 0.4371 0.3342; 0.0830 0.2311 0.3132; 0.4843 0.7365 0.3019; 0.0035 0.7311 0.2933; 0.5859 0.1052 0.2905; 0.3535 0.4069 0.2437", "Zr": "0.7458 0.7435 0.6994; 0.7390 0.2866 0.6909; 0.2462 0.5333 0.6505; 0.2523 0.0422 0.6468; 0.7455 0.2385 0.5833; 0.7434 0.7557 0.5806; 0.2434 0.0096 0.5344; 0.2426 0.5276 0.5307; 0.7427 0.7165 0.4692; 0.7435 0.2346 0.4655; 0.2437 0.4886 0.4193; 0.2455 0.0056 0.4166; 0.7523 0.2022 0.3532; 0.7461 0.7111 0.3493; 0.2391 0.9579 0.3091; 0.2457 0.5008 0.3006"}}, "run_times": ["a crystal's r²SCAN+rVV10 relaxation in VASP, with steps from PET-MAD, 2 runs (12 atoms): 274 to 1,361 s each on 16 vCPUs (AMD EPYC).", "a search of the faces with the learned potential PET-MAD, 5 runs (48 to 54 atoms): 100 to 312 s each on 16 vCPUs (AMD EPYC, Intel Xeon).", "a film's r²SCAN+rVV10 relaxation in VASP, with steps from PET-MAD, 3 runs (48 to 54 atoms): 347 to 637 s each on 16 vCPUs (AMD EPYC, Intel Xeon).", "relaxations with the learned potential PET-MAD, 4 runs (48 to 54 atoms): 34 to 105 s each on 8 vCPUs (AMD EPYC, Intel Xeon).", "a film's single points in VASP, in r²SCAN+rVV10, r²SCAN, PBEsol and the LDA, with Bader's charges by critic2, 2 runs (48 to 54 atoms): 791 to 822 s each on 16 vCPUs (AMD EPYC).", "a film's one-shot HSE06 single point in VASP, after one in r²SCAN+rVV10, 2 runs (48 to 54 atoms): 756 to 980 s each on 16 vCPUs (AMD EPYC).", "a crystal's single points in VASP, in r²SCAN+rVV10, r²SCAN, PBEsol and the LDA, with Bader's charges by critic2 (12 atoms): 159 s on 8 vCPUs (AMD EPYC).", "a crystal's one-shot HSE06 single point in VASP, after one in r²SCAN+rVV10, 3 runs (12 atoms): 171 to 278 s each on 8 vCPUs (AMD EPYC).", "a crystal's single points in VASP, in r²SCAN+rVV10, r²SCAN, PBEsol and the LDA, with Bader's charges by critic2, 2 runs (12 atoms): 179 to 240 s each on 16 vCPUs (AMD EPYC).", "a film's HSE06 single point in VASP, after one in r²SCAN+rVV10 (48 atoms): 3,651 s on 32 vCPUs (AMD EPYC).", "a crystal's HSE06 single point in VASP, after one in r²SCAN+rVV10 (12 atoms): 888 s on 32 vCPUs (AMD EPYC).", "a molecule's r²SCAN+rVV10 relaxation in VASP, and its single points in the other functionals (3 atoms): 457 s on 16 vCPUs (AMD EPYC)."]}